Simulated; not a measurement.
{"formula": "La2NiAuN", "space_group": "P4/mmm", "property": "optical response and colour of a metal", "method": {"name": "r²SCAN", "program": "dft", "known_error": "In our tests on 21 metals, its reflectance near 633 nm missed the measured one by 4 percentage points in the median, but by 19 to 28 in copper, TiN and AuAl₂, and in an earlier test by 38 in VN."}, "notes": ["The spectrum is that of independent particles, without local fields or spin–orbit coupling. The free electrons' damping isn't calculated, but taken as 0.1 eV. The transitions between bands are smeared by 0.1 eV, and their lifetimes, which would smooth peaks and dips, are left out.", "A reflectance is a flat surface's at normal incidence, and the colour is that of its mirror reflection in daylight. They and ε are means over polarisations. The film is free-standing and has that mean ε, and the sunlight is AM1.5G. The sphere is far smaller than the wavelength, and a value for a range is a mean over photon energy.", "r²SCAN puts the filled d bands of Au too high, so any transitions from them begin too low, in a true metal by some tenths of an eV. These are the figures of the magnetic order that is given, and can change much with that order. The plasma energy and colour can be far off if the moments are false. r²SCAN misplaces the f levels of La, so the transitions from or to them are unreliable.", "The lowest plasmon is taken as the first energy at which ε₁ rises through zero with an ε₂ under 2, or under 5 if that zero is sharp. The strongest peak of energy loss can lie far higher. Over 8 eV ε₁ often grazes zero, so the plasmon can be many eV wide, and another zero could have counted. Its energy hasn't been tested against measurement."], "caution": "The crystal's structure or ground state is in some doubt; see the notes after the results.", "structure": {"cell": {"a": 5.249, "c": 3.709}, "sites": [["La", "2e", 0, 0.5, 0.5], ["Ni", "1a", 0, 0, 0], ["Au", "1c", 0.5, 0.5, 0], ["N", "1b", 0, 0, 0.5]], "relaxed_in": "r²SCAN", "starting_structure": "a calculated one from the Alexandria database"}, "values": {"unscreened_plasma_energy_of_free_electrons_eV": 4.51, "least_unscreened_plasma_energy_over_polarisations_eV": 4.29, "polarisation_of_plasmon_and_onset": "along c", "lowest_plasmon_eV": 10.38, "interband_onset_eV": null, "reflectance_percent": {"450 nm": 46, "550 nm": 54, "633 nm": 53, "650 nm": 53}, "permittivity_at_633_nm": {"ε1": -2.7, "ε2": 16}, "interband_ε2": {"0.5 eV": 39, "0.75 eV": 23, "1 eV": 20, "1.25 eV": 17, "1.5 eV": 13, "2 eV": 15, "3 eV": 5.8, "5 eV": 5.7}, "plasmonic_quality_−ε1/ε2_at_633_nm": 0.17, "colour_CIELAB": {"L*": 78, "a*": -3, "b*": 7, "C*": 8}, "sunlight_absorbed_by_an_opaque_piece_percent": 44, "daylight_through_a_10_nm_film_percent": 33, "width_of_hyperbolic_range_eV": 0.0, "absorption_of_a_small_sphere_in_water_um2_per_um3": {"400 to 700 nm": 28, "700 to 1350 nm": 8.2}, "mean_interband_ε2_from_800_to_2500_nm": 21}, "ground_state": {"method": "r²SCAN", "program": "dft", "energy_above_hull_meV_per_atom": 108, "magnetic_order": "ferromagnetic"}, "notes_on_the_results": {"notes": ["The free electrons' plasma energy is 4.51 eV (4.3 across c and 4.9 along c). The plasmon is given for light polarised along c, where the crystal conducts best. That polarisation's ε₁ first rises through zero at 3.30 eV, but with an ε₂ of 4.9 that is too damped to count as a plasmon. With such a loss a zero counts only if its width is under a fifth of its energy, and this one's width is 1.88 eV. The lowest zero that is sharp, or has little loss, is the plasmon at 10.38 eV.", "Up to 8 eV, the mean ε₂ of the transitions between bands has a local peak of 7.4 at 4.4 eV. For light polarised along c, the ε₂ of the transitions between bands is already over 1 at 0.3 eV, the lowest energy that is looked at, so no onset is given. A clear window, in which it stays under 1 just above the plasmon, is looked for only where the plasmon lies under 5 eV.", "At 633 nm, by axis, ε is −0.68 + 15i across c and −6.8 + 17i along c. Depending on the polarisation, it reflects 50% across c and 60% along c, a contrast of 10 points.", "Between 0.5 and 5 eV, a small sphere of it in water absorbs with its most prominent peak at 2.96 eV, where its cross-section for each volume is 46 μm² per μm³ and ε is −1.3 + 5.6i. The sphere's plasmon needs ε₁ near −3.5 and a small ε₂.", "From 6.03 eV to 6.61 eV, ε₁ is negative for one polarisation and positive for another, and that is the widest of several such stretches. But to count as hyperbolic it has to be larger in size than ε₂ in both, and no such range is 0.05 eV wide. Within that stretch it comes nearest at 6.28 eV, where ε is 1.6 + 6.7i across c and −1.0 + 6.5i along c.", "The remaining notes are on the crystal's structure and ground state.", "DFT often gives a metal weak moments that the real one lacks, so this one's may not be real."]}, "run_times": {"this_property": ["r²SCAN single point with independent-particle optics (5 atoms, 896 k-points, 448-point k-mesh for the optics, 93 bands, k·p interpolation between the k-points, spin-polarised): 64 s on 4 vCPUs (AMD EPYC)."]}}